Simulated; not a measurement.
{"material": "Cu(001) on IrO₂(110) (rutile structure)", "family": "metal films on metallic oxides", "design": {"metal": "Cu(001)", "substrate": "IrO2(110)"}, "interface": "Cu(001) on IrO₂(110) (rutile structure)", "metal_structure": "fcc", "model": "A clean film on a clean face, at 0 K. It is strained to a common cell with at least six of its atoms to a layer, and never to a smaller one or a multiple of that, even where the two lattices match, so it usually meets the face at many different sites. The work of adhesion is the work to part them, or twice the metal's surface energy if that is less. The contact angle follows from it by the Young–Dupré equation.", "method": "r²SCAN+rVV10 with PAW at 450 eV, in the DFT code. The learned potential PET-MAD searched for the face's reconstruction and the film's placing, and DFT relaxed the lowest that it found, with the ceramic's lower half held and the film's outer layers rigid. There is no dipole correction. Each material's crystal and surface energy, and an insulator's band edges, were calculated once beforehand, and aren't among this design's timed runs.", "check_against_measurements": {"summary": "No measurement of wetting was found for these crystals, so the values are unchecked. On insulating oxides and halides, the same method's changes were 0.73 J/m² off, against 0.84 for predicting none.", "properties": {}}, "known_limit": "There is no Hubbard U, and no spin unless the metal is a magnet, so the oxide's metal ions at the cut face may be poorly described.", "work_of_adhesion_J_per_m2": 2.59, "work_to_part_J_per_m2": 2.59, "work_to_part_before_sides_relax_J_per_m2": 3.11, "work_to_part_by_PET_MAD_J_per_m2": 1.94, "given_back_as_sides_relax_J_per_m2": {"film": 0.17, "ceramic": 0.36}, "contact_angle_degrees": 74, "metal_surface_energy_J_per_m2": 2.02, "ceramic_surface_energy_mean_of_both_faces_J_per_m2": 2.08, "first_layer_above_highest_ceramic_atom_angstrom": 1.37, "first_layer_to_nearest_ceramic_atom": {"Cu–O": {"least_angstrom": 1.89, "mean_angstrom": 2.25, "film_atoms": 13, "film_atoms_near_the_least": 8, "near_means_within_angstrom": 0.35}, "Cu–Ir": {"least_angstrom": 2.53, "mean_angstrom": 2.87, "film_atoms": 13, "film_atoms_near_the_least": 9, "near_means_within_angstrom": 0.35}}, "in_the_top_angstrom_of_a_cell_of_the_bare_face": "1 O", "area_angstrom2": 79.9, "film_principal_strains": [-0.0146, -0.0158], "angle_as_laid_between_film_shortest_in_plane_bond_and_face_shortest_repeat_degrees": 11.3, "k_mesh": [3, 3, 1], "crystals": ["IrO₂ is indexed in P42/mnm, with a = 4.473 Å, c = 3.159 Å, as DFT relaxed it. It started from the Crystallography Open Database's entry 2101854, which PET-MAD relaxed first."], "structure_relaxed_by_PET_MAD": {"cell_angstrom": [[-6.326, 6.318, 0.0], [-6.326, -6.318, 0.0], [0.0, 0.0, 26.66]], "elements": ["O", "O", "O", "O", "O", "O", "O", "O", "O", "O", "O", "O", "Ir", "Ir", "Ir", "Ir", "Ir", "Ir", "Ir", "Ir", "O", "O", "O", "O", "O", "O", "O", "O", "O", "O", "O", "O", "O", "O", "O", "O", "Ir", "Ir", "Ir", "Ir", "Ir", "Ir", "Ir", "Ir", "O", "O", "O", "O", "O", "O", "O", "O", "O", "O", "O", "O", "O", "O", "O", "O", "Ir", "Ir", "Ir", "Ir", "Ir", "Ir", "Ir", "Ir", "O", "O", "O", "O", "Cu", "Cu", "Cu", "Cu", "Cu", "Cu", "Cu", "Cu", "Cu", "Cu", "Cu", "Cu", "Cu", "Cu", "Cu", "Cu", "Cu", "Cu", "Cu", "Cu", "Cu", "Cu", "Cu", "Cu", "Cu", "Cu", "Cu", "Cu", "Cu", "Cu", "Cu", "Cu", "Cu", "Cu", "Cu", "Cu", "Cu", "Cu", "Cu", "Cu", "Cu", "Cu", "Cu", "Cu", "Cu", "Cu", "Cu", "Cu", "Cu", "Cu", "Cu", "Cu"], "positions_angstrom": [[-9.486, -3.158, 5.5], [-3.16, 0.001, 5.5], [-9.486, 0.001, 5.5], [-9.486, 3.16, 5.5], [-5.11, 4.739, 6.649], [-5.11, 1.58, 6.649], [-5.11, -4.738, 6.649], [-5.11, -1.579, 6.649], [-7.527, -1.579, 6.635], [-7.527, -4.738, 6.635], [-7.527, 1.58, 6.635], [-7.527, 4.739, 6.635], [-6.318, -3.158, 6.73], [-12.644, 0.001, 6.73], [-6.318, 0.001, 6.73], [-6.318, 3.16, 6.73], [-9.482, -1.579, 6.664], [-3.156, 1.58, 6.664], [-9.482, 1.58, 6.664], [-3.156, -1.579, 6.664], [-9.482, -3.159, 7.898], [-3.156, 0.0, 7.898], [-9.482, 0.0, 7.898], [-9.482, 3.159, 7.898], [-6.364, -3.159, 8.64], [-0.038, -0.0, 8.64], [-6.364, -0.0, 8.64], [-6.364, 3.159, 8.64], [-8.279, -1.58, 9.856], [-1.953, 1.58, 9.856], [-8.279, 1.58, 9.856], [-1.953, -1.58, 9.856], [-10.699, -1.58, 9.856], [-4.373, 1.58, 9.856], [-10.699, 1.58, 9.856], [-4.373, -1.58, 9.856], [-3.163, 3.159, 9.856], [-3.163, 0.0, 9.856], [-9.489, -0.0, 9.856], [-3.163, -3.159, 9.856], [-6.326, -1.58, 9.856], [-6.326, -4.739, 9.856], [-6.326, 1.58, 9.856], [-6.326, 4.739, 9.856], [-6.318, -3.158, 11.11], [-12.649, -0.004, 11.099], [-6.315, 0.005, 11.098], [-6.318, 3.159, 11.083], [-3.154, 3.144, 11.795], [-3.161, -0.001, 11.812], [-9.488, -0.0, 11.776], [-3.171, -3.146, 11.795], [-5.102, 4.716, 13.098], [-5.117, 1.592, 13.145], [-5.112, -4.755, 13.107], [-5.116, -1.558, 13.214], [-7.541, -1.562, 13.109], [-7.536, -4.76, 13.224], [-7.55, 1.599, 13.099], [-7.534, 4.723, 13.152], [-6.326, -3.158, 13.212], [0.02, -0.022, 13.19], [-6.345, 0.022, 13.187], [-6.326, 3.157, 13.163], [-9.484, -1.576, 12.976], [-3.163, 1.581, 13.032], [-9.493, 1.574, 12.976], [-3.162, -1.583, 13.032], [-3.061, 3.216, 14.269], [-3.161, -0.002, 14.302], [-9.499, -0.003, 14.257], [-3.275, -3.22, 14.269], [-10.924, -0.097, 15.6], [-13.191, -0.86, 15.661], [-6.351, 3.148, 15.723], [-8.66, 2.636, 15.86], [-11.206, 2.515, 15.558], [-13.379, 1.493, 15.419], [-16.031, 1.2, 15.874], [-9.328, 5.078, 15.871], [-11.96, 4.811, 15.424], [-14.137, 3.796, 15.573], [-10.37, -2.675, 15.842], [-12.166, 7.158, 15.658], [-8.112, 0.082, 15.631], [-9.26, -1.224, 17.496], [-11.708, -1.66, 17.548], [-4.901, 2.178, 17.583], [-7.315, 1.624, 17.554], [-9.769, 1.182, 17.497], [-12.184, 0.76, 17.488], [-14.569, 0.223, 17.555], [-7.795, 4.107, 17.584], [-10.269, 3.631, 17.574], [-12.671, 3.14, 17.456], [-15.079, 2.649, 17.57], [-10.789, 6.055, 17.551], [-13.17, 5.518, 17.492], [-10.729, -0.262, 19.379], [-13.162, -0.748, 19.379], [-6.35, 3.141, 19.379], [-8.783, 2.655, 19.379], [-11.216, 2.168, 19.379], [-13.649, 1.682, 19.379], [-16.082, 1.196, 19.379], [-9.269, 5.085, 19.379], [-11.702, 4.599, 19.379], [-14.136, 4.113, 19.379], [-10.243, -2.692, 19.379], [-12.189, 7.029, 19.379], [-8.296, 0.224, 19.379], [-9.269, -1.234, 21.16], [-11.702, -1.72, 21.16], [-4.89, 2.168, 21.16], [-7.323, 1.682, 21.16], [-9.756, 1.196, 21.16], [-12.189, 0.71, 21.16], [-14.622, 0.224, 21.16], [-7.81, 4.113, 21.16], [-10.243, 3.627, 21.16], [-12.676, 3.14, 21.16], [-15.109, 2.654, 21.16], [-10.729, 6.057, 21.16], [-13.162, 5.571, 21.16]]}, "structure_relaxed_by_DFT": {"cell_angstrom": [[-6.326, 6.318, 0.0], [-6.326, -6.318, 0.0], [0.0, 0.0, 26.66]], "elements": ["O", "O", "O", "O", "O", "O", "O", "O", "O", "O", "O", "O", "Ir", "Ir", "Ir", "Ir", "Ir", "Ir", "Ir", "Ir", "O", "O", "O", "O", "O", "O", "O", "O", "O", "O", "O", "O", "O", "O", "O", "O", "Ir", "Ir", "Ir", "Ir", "Ir", "Ir", "Ir", "Ir", "O", "O", "O", "O", "O", "O", "O", "O", "O", "O", "O", "O", "O", "O", "O", "O", "Ir", "Ir", "Ir", "Ir", "Ir", "Ir", "Ir", "Ir", "O", "O", "O", "O", "Cu", "Cu", "Cu", "Cu", "Cu", "Cu", "Cu", "Cu", "Cu", "Cu", "Cu", "Cu", "Cu", "Cu", "Cu", "Cu", "Cu", "Cu", "Cu", "Cu", "Cu", "Cu", "Cu", "Cu", "Cu", "Cu", "Cu", "Cu", "Cu", "Cu", "Cu", "Cu", "Cu", "Cu", "Cu", "Cu", "Cu", "Cu", "Cu", "Cu", "Cu", "Cu", "Cu", "Cu", "Cu", "Cu", "Cu", "Cu", "Cu", "Cu", "Cu", "Cu"], "positions_angstrom": [[-9.486, -3.158, 5.5], [-3.16, 0.001, 5.5], [-9.486, 0.001, 5.5], [-9.486, 3.16, 5.5], [-5.11, 4.739, 6.649], [-5.11, 1.58, 6.649], [-5.11, -4.738, 6.649], [-5.11, -1.579, 6.649], [-7.527, -1.579, 6.635], [-7.527, -4.738, 6.635], [-7.527, 1.58, 6.635], [-7.527, 4.739, 6.635], [-6.318, -3.158, 6.73], [-12.644, 0.001, 6.73], [-6.318, 0.001, 6.73], [-6.318, 3.16, 6.73], [-9.482, -1.579, 6.664], [-3.156, 1.58, 6.664], [-9.482, 1.58, 6.664], [-3.156, -1.579, 6.664], [-9.482, -3.159, 7.898], [-3.156, 0.0, 7.898], [-9.482, 0.0, 7.898], [-9.482, 3.159, 7.898], [-6.364, -3.159, 8.64], [-0.038, -0.0, 8.64], [-6.364, -0.0, 8.64], [-6.364, 3.159, 8.64], [-8.279, -1.58, 9.856], [-1.953, 1.58, 9.856], [-8.279, 1.58, 9.856], [-1.953, -1.58, 9.856], [-10.699, -1.58, 9.856], [-4.373, 1.58, 9.856], [-10.699, 1.58, 9.856], [-4.373, -1.58, 9.856], [-3.163, 3.159, 9.856], [-3.163, 0.0, 9.856], [-9.489, 0.0, 9.856], [-3.163, -3.159, 9.856], [-6.326, -1.58, 9.856], [-6.326, -4.739, 9.856], [-6.326, 1.58, 9.856], [-6.326, 4.739, 9.856], [-6.319, -3.159, 11.102], [-12.643, -0.001, 11.088], [-6.319, 0.001, 11.088], [-6.317, 3.159, 11.07], [-3.155, 3.147, 11.793], [-3.165, -0.001, 11.814], [-9.492, -0.0, 11.773], [-3.177, -3.149, 11.793], [-5.104, 4.72, 13.06], [-5.109, 1.595, 13.098], [-5.109, -4.756, 13.088], [-5.115, -1.564, 13.194], [-7.551, -1.563, 13.083], [-7.546, -4.756, 13.194], [-7.557, 1.596, 13.058], [-7.551, 4.721, 13.099], [-6.331, -3.159, 13.178], [0.009, -0.022, 13.159], [-6.344, 0.021, 13.158], [-6.33, 3.158, 13.142], [-9.49, -1.575, 12.96], [-3.162, 1.584, 13.011], [-9.497, 1.573, 12.96], [-3.173, -1.586, 13.011], [-3.047, 3.219, 14.238], [-3.163, -0.001, 14.268], [-9.499, -0.002, 14.216], [-3.292, -3.22, 14.238], [-10.872, -0.116, 15.597], [-13.15, -0.831, 15.62], [-6.344, 3.145, 15.672], [-8.654, 2.646, 15.8], [-11.202, 2.465, 15.502], [-13.423, 1.52, 15.431], [-16.066, 1.206, 15.822], [-9.282, 5.086, 15.821], [-11.912, 4.773, 15.434], [-14.135, 3.832, 15.508], [-10.362, -2.672, 15.794], [-12.193, 7.12, 15.625], [-8.147, 0.097, 15.609], [-9.261, -1.224, 17.442], [-11.705, -1.672, 17.5], [-4.903, 2.177, 17.524], [-7.313, 1.645, 17.504], [-9.759, 1.196, 17.442], [-12.176, 0.752, 17.439], [-14.568, 0.239, 17.493], [-7.788, 4.116, 17.524], [-10.265, 3.635, 17.501], [-12.671, 3.144, 17.383], [-15.079, 2.656, 17.5], [-10.776, 6.052, 17.494], [-13.169, 5.535, 17.442], [-10.726, -0.257, 19.309], [-13.159, -0.744, 19.309], [-6.347, 3.145, 19.309], [-8.78, 2.659, 19.309], [-11.213, 2.173, 19.309], [-13.646, 1.687, 19.309], [-16.079, 1.201, 19.309], [-9.266, 5.089, 19.309], [-11.7, 4.603, 19.309], [-14.133, 4.117, 19.309], [-10.24, -2.688, 19.309], [-12.186, 7.033, 19.309], [-8.293, 0.229, 19.309], [-9.266, -1.23, 21.089], [-11.7, -1.716, 21.089], [-4.887, 2.173, 21.089], [-7.32, 1.687, 21.089], [-9.753, 1.201, 21.089], [-12.186, 0.715, 21.089], [-14.619, 0.228, 21.089], [-7.807, 4.117, 21.089], [-10.24, 3.631, 21.089], [-12.673, 3.145, 21.089], [-15.106, 2.659, 21.089], [-10.726, 6.061, 21.089], [-13.159, 5.575, 21.089]]}, "run_times": ["search of a film's placings with PET-MAD (124 atoms): 73 s on 16 vCPUs (Intel Xeon).", "r²SCAN+rVV10 relaxation of a slab, 5 runs (52 to 124 atoms): 43 to 482 s each on 16 vCPUs (AMD EPYC)."]}